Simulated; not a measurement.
{"formula": "BaNi2Sb2", "space_group": "C2/m", "property": "band gap", "method": {"name": "HSE06, without phonons or spin–orbit coupling", "program": "dft", "known_error": "In our tests HSE06 closed several narrow gaps, of up to 0.3 eV, and an optical one of 0.75 eV. A zero can also be false where the real crystal has a lower symmetry."}, "caution": "The crystal's structure or ground state is in some doubt; see the notes after the results.", "values": {"band_gap_eV": 0.0, "band_gap_with_spin_orbit_eV": null}, "structure": {"cell": {"a": 12.157, "b": 4.405, "c": 4.595, "beta": 109.44}, "sites": [["Ba", "2a", 0, 0, 0], ["Ni", "4i", 0.2459, 0, 0.8254], ["Sb", "4i", 0.3429, 0, 0.3987]], "relaxed_in": "r²SCAN", "starting_structure": "a calculated one, made by putting other elements into a structure from the Materials Project or the Crystallography Open Database and relaxing it with the learned potential PET-OMat"}, "ground_state": {"method": "r²SCAN", "program": "dft", "energy_above_hull_meV_per_atom": 0, "band_gap_eV": 0.0, "band_gap_with_spin_orbit_eV": 0.0, "magnetic_order": "none"}, "notes_on_the_results": {"notes": ["HSE06 with spin–orbit coupling wasn't run, since so plain a metal would have no gap with it either.", "The remaining notes are on the crystal's structure and ground state.", "Only estimates put some other structures of this formula higher, so one may still be lower. They rest partly on a stored DFT result in the DFT code's r²SCAN+rVV10, shifted by a fit to the scale of the DFT code's r²SCAN, and partly on a structure that a learned potential relaxed, and DFT didn't."]}, "run_times": {"this_property": ["HSE06 single point with band energies (5 atoms, 144 k-points, bands at 11 k-points): 2.5 min on 16 vCPUs (AMD EPYC)."]}}